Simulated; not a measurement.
{"formula": "ZnSn0.375Si0.625As2", "space_group": "I-42d", "property": "random alloy", "of": {"alloy": "ZnSn1-xSixAs2", "x": 0.625}, "method": {"name": "r²SCAN+rVV10 on a special quasirandom cell of 96 atoms, at 0 K and without the entropy of mixing; the gap is HSE06's without spin–orbit coupling, self-consistent on one k-point, plus what a dense mesh adds in the end members, and with degenerate band edges averaged", "program": "The DFT code, and icet 4.0 for the arrangement", "known_error": "In our tests on 14 alloys of tetrahedral semiconductors, the gap (with spin–orbit coupling, where that was calculated) was on average 0.2 eV narrower than the measured one (mostly at low temperature); outside the nitrides the bowing was on average 0.1 eV off, and usually too small; and six alloys' interaction parameters lay on average 0.03 eV from those fitted to phase diagrams, usually above."}, "notes": ["The distances are means over each shared site's 4 nearest atoms.", "The formation energy is relative to hcp Zn, diamond Si, grey Sn and grey As.", "Coordinates of k are in the reciprocal axes of the conventional cell."], "structure": {"cell": {"a": 5.677, "c": 11.212}, "sites": [["Zn", "4a", 0, 0, 0], [{"Sn": 0.375, "Si": 0.625}, "4b", 0, 0, 0.5], ["As", "8d", 0.2485, 0.25, 0.125]], "relaxed_in": "r²SCAN+rVV10", "starting_structure": "one between the relaxed ZnSnAs2 and ZnSiAs2, both begun in the structure of ZnSnAs2, which is a measured one from the Crystallography Open Database"}, "values": {"band_gap_eV": 1.52, "band_gap_with_spin_orbit_eV": 1.45, "gap_type": "direct", "valence_top_at": "Γ", "conduction_bottom_at": "Γ", "gaps_to_the_conduction_edge_at_other_points_eV": {"zone-boundary point k = (0.5, 0.5, 0)": 1.69}, "bowing_at_this_x_eV": 0.48, "end_members_gaps_in_this_structure_eV": {"ZnSnAs2": 0.76, "ZnSiAs2": 1.75}, "mixing_energy_meV_per_atom": 11.5, "interaction_parameter_eV_per_shared_site": 0.196, "formation_energy_eV_per_atom": -0.249, "density_g_per_cm3": 5.1, "volume_Å3_per_atom": 22.59, "volume_above_vegards_law_percent": 0.0, "mean_nearest_neighbour_distances_Å": {"Sn–As": 2.59, "Si–As": 2.37}}, "ground_state": {"method": "r²SCAN+rVV10", "program": "dft", "energy_above_hull_meV_per_atom": 12}, "notes_on_the_results": {"notes": ["The gap with spin–orbit coupling is HSE06's, less the 0.07 eV that the coupling takes from r²SCAN+rVV10's gap in this cell.", "Two conduction states at Γ cross in this series. One is zinc blende's s-like state, which is the lower of the two in ZnSnAs2. The cations' order folds the other to Γ from zinc blende's zone boundary, and it's the lower in ZnSiAs2, whose least gap needn't be at Γ. This cell's edge is the s-like one, by an unfolding of its semilocal levels onto zinc blende, with the shift that HSE06 gives them in the end members. The bowing is taken between the end members' HSE06 gaps to that same state, which are 0.76 eV in ZnSnAs2 and 2.16 in ZnSiAs2.", "The structure is the supercell's average, in ZnSnAs2's symmetry, and the atoms lie up to 0.24 Å from its sites. A learned potential took the relaxation's first steps, and DFT finished it."]}, "run_times": {"this_property": ["r²SCAN+rVV10 single point, 6 runs (8 atoms): from 6 s (75 k-points) to 12 s (75 k-points, spin-polarised) on 4 vCPUs (AMD EPYC), summing to 54 s.", "r²SCAN+rVV10 relaxation (8 atoms, 5×5×5 k-mesh, 5 steps): 11 s on 4 vCPUs (AMD EPYC).", "r²SCAN+rVV10 single point with band energies, 2 runs (8 atoms, 147 k-points): 7 s (bands at 3 k-points) and 15 s (bands at 70 k-points) on 4 vCPUs (AMD EPYC).", "r²SCAN+rVV10+SOC single point with band energies, 2 runs (8 atoms, 75 k-points): 11 s (bands at 8 k-points) and 13 s (with a search for the band edges over many further k-points) on 16 vCPUs (AMD EPYC).", "The learned potential PET-MAD, first guess at the structure, which DFT may not use (8 atoms): 14 s on 4 vCPUs (AMD EPYC).", "r²SCAN+rVV10 single point, 5 runs (8 atoms): from 11 s (96 k-points) to 27 s (75 k-points, spin-polarised) on 4 vCPUs, summing to 1.7 min.", "r²SCAN+rVV10 relaxation, 2 runs (8 atoms, 5 steps): 14 s (32 k-points) and 16 s (75 k-points) on 4 vCPUs (Intel Xeon).", "r²SCAN+rVV10 relaxation (96 atoms, 2×2×2 k-mesh, 5 steps): 97 s on 16 vCPUs (Intel Xeon).", "r²SCAN+rVV10 single point with band energies, 4 runs (8 atoms): from 8 s (75 k-points, bands at 11 k-points) to 30 s (75 k-points, bands at 61 k-points) on 4 vCPUs (Intel Xeon), summing to 62 s.", "r²SCAN+rVV10 single point with band energies (96 atoms, 1 k-point, bands at 3 k-points): 25 s on 16 vCPUs (Intel Xeon).", "The learned potential PET-MAD, relaxations of the shaken end members, with the choice of their supercell (96 atoms): 29 s on 4 vCPUs (Intel Xeon).", "HSE06 single point with band energies, 4 runs (8 atoms, bands at 4 k-points): from 15 s (12 k-points) to 62 s (5×5×5 k-mesh) on 16 vCPUs (Intel Xeon), summing to 2.5 min.", "icet and the learned potential PET-MAD, search for a special quasirandom structure, and its relaxation to start DFT from (96 atoms): 55 s on 4 vCPUs (AMD EPYC).", "r²SCAN+rVV10+SOC single point with band energies, 2 runs (8 atoms, 12 k-points, bands at 4 k-points): 37 to 44 s each on 4 vCPUs (Intel Xeon).", "r²SCAN+rVV10+SOC single point with band energies (96 atoms, 1 k-point, bands at 1 k-point): 2.5 min on 16 vCPUs (Intel Xeon).", "HSE06 single point with unfolded bands (96 atoms, 1 k-point, bands at 2 k-points): 25 min on 32 vCPUs (Intel Xeon).", "HSE06 single point with unfolded bands, 2 runs (8 atoms, 12 k-points, bands at 2 k-points): 2.1 to 2.8 min each on 16 vCPUs (Intel Xeon).", "r²SCAN+rVV10 single point with unfolded bands, 3 runs (bands at 2 k-points): from 13 s (8 atoms, 12 k-points) to 5.8 min (96 atoms, 1 k-point) on 16 vCPUs (Intel Xeon), summing to 6.3 min.", "Together these used 19 vCPU-hours.", "Of these, the runs added for a random alloy's supercell (methods run: r²SCAN+rVV10, a learned potential, HSE06, r²SCAN+rVV10+SOC) used 18 vCPU-hours.", "A calculation may also rest on runs that weren't added for it.", "Its runs, timed or not, include those on its pure end members."]}}